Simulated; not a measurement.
{"formula": "K3Pa2PuSe6", "space_group": "C2/m", "property": "altermagnetism and spin splitting", "method": {"name": "r²SCAN+rVV10", "program": "dft", "known_error": "Its classing of a given order agreed with a second analysis for all 137 antiferromagnets in our tests, so it is as sure as the calculated order and structure."}, "notes": ["The values leave out spin–orbit coupling.", "The remaining notes are on the crystal's structure and ground state.", "Few compounds of Pa have been made, so a missing competing phase is likelier than usual.", "A partly filled 5f shell has several states in r²SCAN, and a calculation can end in one that is up to 0.1 eV per atom above the lowest, with another gap and another ranking of the magnetic orders.", "The moments on protactinium and plutonium are the spins alone, without the orbital moment, which opposes the spin and is usually as large or larger. The real moments on protactinium and plutonium, and their order, may be quite different, or they may vanish. With five 5f electrons plutonium's real moment is about 1 μB at most, and with six it is zero, so a larger spin here doesn't mean a larger real moment.", "r²SCAN puts the filled 5f levels of protactinium and plutonium too high and the empty ones too low, so the real gap may be much wider than r²SCAN's.", "The ground state's band edges weren't searched for again with spin–orbit coupling, so its gap with that may be too wide. The ground state's two gaps alone don't show whether spin–orbit coupling has inverted the bands.", "r²SCAN+rVV10 can choose the wrong magnetic order, or give one to a crystal that really has none."], "values": {"is_altermagnet": false, "largest_spin_moment_within_a_sphere_μB": 5.16}, "structure": {"cell": {"a": 7.254, "b": 12.567, "c": 8.071, "beta": 107.44}, "sites": [["K", "2a", 0, 0, 0], ["K", "4g", 0, 0.3357, 0], ["Pa", "4h", 0, 0.167, 0.5], ["Pu", "2d", 0, 0.5, 0.5], ["Se", "4i", 0.2312, 0, 0.7148], ["Se", "8j", 0.2422, 0.3299, 0.7157]], "relaxed_in": "r²SCAN+rVV10", "starting_structure": "a calculated one from the Alexandria database"}, "ground_state": {"method": "r²SCAN+rVV10", "program": "dft", "energy_above_hull_meV_per_atom": 19, "magnetic_order": "antiferromagnetic"}, "notes_on_the_results": {"notes": ["In the calculated order, spins are parallel out to 7.25 Å, and opposed in all of the Pa–Pa pairs at 8.07 Å and in all of the Pu–Pu pairs at 8.07 Å. The real crystal's pattern can be another.", "It isn't an altermagnet, since a translation takes one spin's atoms to the other's, which makes the two spins' bands the same at every k-point. None of the orders that were searched is one."]}}